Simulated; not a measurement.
{"material": "amorphous Ge₂₇Te₃₆Se₂₇S₁₀", "nominal_atomic_percent": {"Ge": 27.0, "S": 10.0, "Se": 27.0, "Te": 36.0}, "how_its_cells_were_made": "A learned potential (a NEP) cooled 6 melts of about 100 atoms (starting temperature 1200 K) at 0.7 K/ps, under 0.3 GPa, and another, PET-MAD, annealed them. VASP, in r²SCAN+rVV10 without spin, then relaxed each glass's atoms and volume at 0 K. The melts were cooled under a load, which was chosen to bring six trial glasses near their measured densities. So fast a quench leaves more disorder than a real glass has, and the composition may really crystallise or unmix.", "cell": "Number 4 of 6. One cell's values scatter about the glass's.", "atoms_in_the_cell": {"Ge": 27, "S": 10, "Se": 27, "Te": 36}, "structure": {"method": "A learned potential's quench, last relaxed in r²SCAN+rVV10 by our DFT code.", "cubic_cell_side_angstrom": 14.865, "positions_angstrom": {"Ge": [[10.33, 11.25, 11.53], [14.86, 3.93, 3.15], [7.65, 12.78, 5.04], [5.61, 0.22, 6.58], [9.87, 5.14, 6.99], [14.82, 4.71, 14.42], [11.29, 6.89, 10.13], [2.88, 2.24, 4.71], [11.9, 4.16, 12.15], [14.44, 1.68, 12.4], [8.53, 8.51, 11.54], [13.79, 11.41, 3.04], [4.36, 11.78, 13.38], [8.72, 12.76, 2.8], [1.91, 14.01, 12.51], [9.04, 14.27, 9.87], [8.94, 2.17, 12.51], [0.05, 12.91, 6.04], [13.45, 9.73, 10.83], [6.25, 2.97, 3.44], [12.57, 4.45, 5.26], [12.32, 9.68, 14.6], [8.08, 1.24, 0.62], [2.97, 2.35, 11.86], [3.75, 3.64, 7.19], [4.92, 14.43, 10.93], [0.8, 10.54, 8.0]], "S": [[2.94, 0.84, 13.5], [12.35, 2.0, 11.73], [8.69, 11.48, 6.54], [12.48, 11.71, 11.07], [10.51, 7.59, 12.09], [14.56, 14.31, 12.4], [3.57, 4.36, 5.05], [12.81, 5.29, 10.45], [4.71, 1.8, 10.54], [2.88, 13.54, 10.53]], "Se": [[1.25, 1.91, 3.05], [10.14, 10.69, 13.96], [10.14, 1.1, 14.3], [0.67, 12.88, 3.73], [7.95, 0.11, 5.86], [13.89, 0.16, 6.47], [2.37, 1.69, 6.98], [12.53, 8.54, 8.98], [9.3, 6.28, 9.0], [12.5, 5.14, 14.21], [13.71, 8.62, 12.93], [8.49, 2.39, 2.6], [0.86, 10.23, 10.37], [9.19, 1.75, 10.16], [9.56, 13.44, 12.01], [6.79, 6.99, 10.91], [0.84, 5.54, 1.58], [0.07, 4.85, 5.32], [13.6, 11.1, 6.89], [2.08, 12.22, 13.98], [3.45, 4.44, 12.94], [5.77, 13.69, 13.05], [0.97, 2.42, 10.62], [8.97, 10.16, 9.88], [0.14, 2.36, 14.58], [2.01, 12.48, 7.35], [9.57, 4.46, 12.39]], "Te": [[1.49, 8.34, 6.76], [9.75, 6.42, 1.09], [14.53, 8.91, 3.46], [5.1, 10.59, 0.72], [13.45, 11.9, 0.51], [3.01, 8.77, 0.85], [11.51, 3.11, 7.2], [6.95, 13.81, 1.23], [4.37, 10.28, 11.24], [6.55, 13.56, 9.08], [7.66, 9.4, 13.82], [10.83, 14.22, 3.31], [13.16, 14.5, 8.84], [10.72, 13.37, 8.06], [12.1, 7.83, 1.63], [6.6, 2.35, 13.63], [2.63, 5.08, 9.02], [8.64, 9.39, 5.18], [11.36, 6.73, 5.51], [7.62, 4.36, 5.62], [12.36, 3.4, 2.88], [6.17, 5.57, 0.39], [6.28, 2.87, 7.63], [8.37, 6.69, 3.48], [4.76, 0.69, 3.79], [3.61, 7.56, 8.33], [6.48, 8.07, 6.51], [11.73, 11.96, 4.55], [4.67, 3.43, 1.35], [5.35, 10.45, 7.31], [5.2, 8.01, 12.64], [9.23, 10.4, 2.04], [2.4, 8.96, 3.62], [1.38, 5.82, 12.53], [5.1, 12.01, 5.05], [5.82, 7.33, 2.47]]}}, "density": {"method": "The volume that VASP's r²SCAN+rVV10 gave after the learned potential's quench.", "known_error": "It was about 4% under the measured density in 32 chalcogenide glasses and films.", "g_per_cm3": 4.55}, "thermal_conductivity": {"method": "Calculated by the harmonic theory of Allen and Feldman, in r²SCAN+rVV10 without spin, by our plane-wave PAW DFT code. That relaxed the cell's atoms again at its volume, to 0.003 eV/Å, and found its force constants by perturbation theory, at 300 eV and Γ. They were interpolated to 4×4×4 wavevectors, with the long-ranged forces of the Born charges. A mode's diffusivity sums its couplings to the others by the heat flux, and we gave that sum's delta function a Gaussian's standard deviation of 0.37 meV, which is four spacings of the lower half of the modes. The modes have Bose–Einstein statistics, and the structure is frozen at every temperature. Anharmonicity, the long free paths of sound waves, any electrons' heat and a film's interfaces are left out.", "known_error": "It usually reads low, and it failed its check on changes. For about 35 chalcogenide glasses and films at room temperature, it gave a median of about 0.75 of the measured value, and 0.6 to 1.15 for eight in ten. Most bulk selenides read about 0.7, as did Ge₂Sb₂Te₅, the best-measured film, while one laboratory's films and two Te-rich glasses mostly read high. It followed the changes among bulk Ge–Ga–Se glasses, but among like tellurides it did worse than assuming none. Other temperatures are unchecked, and many such glasses soften or crystallise below 600 K.", "at_300_k_w_per_m_k": 0.129, "along_x_y_and_z_at_300_k_w_per_m_k": [0.136, 0.115, 0.137], "by_temperature_w_per_m_k": {"100 K": 0.119, "150 K": 0.125, "200 K": 0.127, "250 K": 0.129, "300 K": 0.129, "400 K": 0.13, "500 K": 0.131, "600 K": 0.131}}, "dielectric_response": {"method": "Perturbation theory in r²SCAN+rVV10 by our DFT code, on one shifted k-point, with the ions' part from the harmonic modes at Γ. One soft mode can dominate that part in a cell.", "known_error": "These weren't checked against measurements, and defect levels in a quenched cell's gap can inflate them. In 99 chalcogenide cells the electronic constant was a median 6% above that of a method in VASP, and the static one 9%. In this cell, the program warned that the k-points may be too few for this response.", "electronic_dielectric_constant": 9.61, "static_dielectric_constant": 15.7, "mean_born_charges_e": {"Ge": 2.41, "S": -1.92, "Se": -1.27, "Te": -0.33}}, "run_times": ["r²SCAN+rVV10 relaxation, perturbation theory with a field and Allen–Feldman sums in our DFT code (100 atoms): 1,093 s on 16 vCPUs (AMD EPYC)."]}